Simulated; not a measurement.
{"formula": "CuInO2", "space_group": "P6_3/mmc", "property": "elastic stiffness", "method": {"name": "r²SCAN, from the stresses under strains of about 1% with the atoms relaxed, at 0 K", "program": "dft", "known_error": "In our tests of r²SCAN on semiconductors and insulators without moments, the bulk modulus was typically 6% from the measured one (167 crystals), and the shear modulus 4%, mostly too high (57)."}, "notes": ["The constants are the independent ones, in Voigt's notation, with x along a and y in the plane of a and b.", "The first three moduli are a polycrystal's, as Hill's means of Reuss's and Voigt's bounds, and they give the sound speeds and the Debye temperature. The hydrostatic bulk modulus is a single crystal's, in the limit of zero pressure. The minimum conductivity is Cahill's estimate of what vibrations alone would carry in the same solid fully disordered, at high temperature, and isn't the crystal's.", "An elastically stable crystal can still have unstable vibrations.", "The remaining notes are on the crystal's structure and ground state.", "r²SCAN binds monovalent Cu in oxides too weakly against divalent Cu and the metal, by about 0.1 eV for each Cu atom in our test against measurement. So it makes Cu₂O unstable against CuO and Cu, though the real one is stable.", "r²SCAN puts Cu's and Ag's filled d levels too high, so such a compound's gap is typically 0.8 to 1.5 eV too narrow, and can close."], "caution": "Some of these results are doubtful; see the notes after them.", "structure": {"cell": {"a": 3.307, "c": 11.545}, "sites": [["Cu", "2c", "1/3", "2/3", 0.25], ["In", "2a", 0, 0, 0], ["O", "4f", "1/3", "2/3", 0.0916]], "relaxed_in": "r²SCAN", "starting_structure": "a calculated one from the Open Quantum Materials Database"}, "values": {"bulk_modulus_GPa": 140, "shear_modulus_GPa": 39.8, "young_modulus_GPa": 109, "poisson_ratio": 0.37, "elastically_stable": true, "elastic_constants_GPa": {"C11": 190, "C12": 81.0, "C13": 110, "C33": 349, "C44": 19.0}, "density_g_per_cm3": 6.39, "hydrostatic_bulk_modulus_GPa": 133, "bulk_modulus_bounds_GPa": [133, 148], "shear_modulus_bounds_GPa": [32.4, 47.1], "universal_anisotropy_index": 2.4, "bulk_over_shear_modulus": 3.53, "young_moduli_along_x_y_z_GPa": [142, 142, 261], "linear_compressibilities_along_x_y_z_per_TPa": [3.39, 3.39, 0.73], "longitudinal_sound_speed_km_per_s": 5.5, "transverse_sound_speed_km_per_s": 2.5, "mean_sound_speed_km_per_s": 2.81, "debye_temperature_K": 350, "minimum_lattice_thermal_conductivity_W_per_m_K": 1.0}, "ground_state": {"method": "r²SCAN", "program": "dft", "energy_above_hull_meV_per_atom": 21, "magnetic_order": "none"}, "notes_on_the_results": {"notes": ["The crystal is so anisotropic that its polycrystal's shear modulus, and what follows from that, is only a rough guide."]}, "run_times": {"this_property": ["r²SCAN relaxation in a fixed cell for the elastic constants, 3 runs (8 atoms, 588 k-points): from 16 s (2 steps) to 31 s (3 steps) on 4 vCPUs (AMD EPYC), summing to 64 s.", "r²SCAN relaxation in a fixed cell for the elastic constants, 2 runs (8 atoms, 588 k-points, 3 steps): 15 to 18 s each on 16 vCPUs (AMD EPYC).", "Together these used 13 vCPU-minutes."]}}